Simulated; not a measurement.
{"formula": "Au2S", "space_group": "Pn-3m", "property": "large polarons", "method": {"name": "r²SCAN, by Fröhlich's model and Feynman's solution of it, from the band masses, the Born charges and the vibrations at Γ", "program": "dft", "known_error": "In our tests on six simple semiconductors and halides, the electrons' coupling lay within 20% of the value that follows from measurements in five (listed by Devreese, arXiv:cond-mat/0004497) and was half of it in CuCl (whose measured phonon we took from memory), and holes, edges of d or f bands and compounds of Pb, Bi or Po weren't tested."}, "notes": ["Spin–orbit coupling is left out. Where the edge is made of the p, d or f levels of Au, it can change a mass severalfold, and the other values change with the mass.", "Masses are in electron masses, at the polar phonons' energy from each band edge, and α is the Fröhlich coupling. The model leaves out short-range forces, which can trap a carrier whatever its α.", "Here k is in the reciprocal vectors of the cell that is given.", "The remaining notes are on the crystal's structure and ground state.", "The gap in r²SCAN is typically 20 to 30% too narrow, by our tests.", "With spin–orbit coupling a gap in r²SCAN is usually too narrow, so it needn't be nearer the real one than the gap without."], "caution": "The crystal's structure or ground state is in some doubt; see the notes after the results.", "values": {"electron_frohlich_coupling": 0.045, "electron_polaron_binding_meV": 0.56, "electron_polaron_mass_m_e": 0.25, "hole_frohlich_coupling": 0.1, "hole_polaron_binding_meV": 1.3, "hole_polaron_mass_m_e": 1.7, "mean_longitudinal_polar_phonon_meV": 12}, "structure": {"origin_choice": 2, "cell": {"a": 5.279}, "sites": [["Au", "4b", 0, 0, 0], ["S", "2a", 0.25, 0.25, 0.25]], "relaxed_in": "r²SCAN", "starting_structure": "a measured one from the Crystallography Open Database"}, "ground_state": {"method": "r²SCAN", "program": "dft", "energy_above_hull_meV_per_atom": 0, "magnetic_order": "none"}, "notes_on_the_results": {"notes": ["ε∞ is 6.76 and ε₀ is 6.89, and 1/ε∞ − 1/ε₀, as a mean over directions, is 0.00276. The longitudinal polar modes that screen most lie at about 12 meV.", "Electrons, at Γ: the conductivity mass is 0.24, and α uses ⟨√m⟩² = 0.24, over 2 bands. Summed over the polar modes, α is 0.05, and with a mean phonon of 12 meV the length √(ħ/2mω) is 35.6 Å. The polaron is bound by 0.56 meV, and its mass is 0.25. By direction and band, the masses run from about 0.14 to 0.43 or more, so one mass stands for them only roughly. Another valley at a point near k = (0.5, 0.5, 0.14), 0.07 eV further from the gap, is left out.", "Holes, at Γ: the conductivity mass is 1.6, and α uses ⟨√m⟩² = 1.2, over 3 bands. Summed over the polar modes, α is 0.10, and with a mean phonon of 12 meV the length √(ħ/2mω) is 16.0 Å. The polaron is bound by 1.3 meV, and its mass is 1.7. By direction and band, the masses run from about 0.18 to 5.3 or more, so one mass stands for them only roughly.", "The remaining notes are on the crystal's structure and ground state.", "Its volume ends 16% larger than in the measured structure from which it began, which is beyond the usual error."]}, "run_times": {"this_property": ["r²SCAN DFPT Γ-point phonons, permittivity and Born charges with their ground state (6 atoms, 5×5×5 k-mesh, 5×5×5 k-mesh for the density and further k-points of its own for the field's response): 28 s on 4 vCPUs (AMD EPYC 9R45).", "r²SCAN single point with band energies, 4 runs (6 atoms, 54 k-points): from 5 s (bands at 7 k-points) to 8 s (bands at 49 k-points) on 4 vCPUs (AMD EPYC), summing to 23 s.", "Together these used 3.4 vCPU-minutes."]}}